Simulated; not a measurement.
{"formula": "Ca2AmSbO6", "space_group": "Pc", "property": "refractive index and optical absorption", "method": {"name": "r²SCAN by independent particles, moved to HSE06's gap, without excitons, local fields, phonons or spin–orbit coupling", "program": "dft", "known_error": "We have no test on magnets, and in our tests on 54 other crystals with direct gaps over 1.2 eV, it missed the refractive index measured below the gap by 3% on average."}, "notes": ["Spin–orbit coupling, which is left out, splits a partly filled f shell, and may change the gap and this spectrum markedly.", "The onsets share the error of HSE06's gap. We have no test on such magnets, and in our tests on four magnetic dioxides of actinides HSE06 missed the measured gap by 0.3 eV on average.", "Coordinates of k are in the reciprocal axes of the conventional cell.", "The remaining notes are on the crystal's structure and ground state.", "Nearly all the compounds of Am from which the hull is built are copies of like elements' compounds, so a missing competing phase is likelier than usual.", "A partly filled 5f shell has several states in r²SCAN, and a calculation can end in one that is up to 0.1 eV per atom above the lowest, with another gap and another ranking of the magnetic orders. In our tests against measurement, r²SCAN bound trivalent americium too weakly, by about 0.8 eV for each Am atom, and tetravalent by 0.4. So it can make americium divalent where it really isn't.", "The ground state's moments on americium are the spins alone, without the orbital moments that spin–orbit coupling brings. In trivalent americium, the usual kind, the orbital moment cancels the spin, so americium may really have no moment.", "r²SCAN puts the filled 5f levels of americium too high and the empty ones too low, so the real gap may be much wider than r²SCAN's, as it was by 1.5 to 2 eV in our tests of three dioxides.", "With spin–orbit coupling a gap in r²SCAN is usually too narrow, so it needn't be nearer the real one than the gap without.", "r²SCAN can choose the wrong magnetic order, or give one to a crystal that really has none."], "caution": "Some of these results are doubtful; see the notes after them.", "structure": {"cell": {"a": 5.622, "b": 5.877, "c": 9.83, "beta": 124.46}, "sites": [["Ca", "2a", 0, 0.1974, 0], ["Ca", "2a", 0.2326, 0.2471, 0.746], ["Am", "2a", 0.4664, 0.306, 0.4916], ["Sb", "2a", 0.7323, 0.2479, 0.2455], ["O", "2a", 0.0788, 0.0767, 0.2992], ["O", "2a", 0.3931, 0.4245, 0.1975], ["O", "2a", 0.4995, 0.0386, 0.6774], ["O", "2a", 0.6145, 0.3027, 0.0155], ["O", "2a", 0.8427, 0.1916, 0.4755], ["O", "2a", 0.9728, 0.4689, 0.814]], "relaxed_in": "r²SCAN", "starting_structure": "a guess, made by putting other elements into another crystal's structure, with its cell estimated from like compounds, by learned potentials and a fit to DFT's volumes"}, "values": {"refractive_index_at_long_wavelengths": 1.88, "electronic_permittivity": 3.52, "refractive_index_at_589_nm": 1.91, "refractive_index_at_589_nm_by_polarisation": {"along b": 1.9, "at 12° from c": 1.91, "at 23° from a": 1.92}, "birefringence_at_long_wavelengths": 0.017, "birefringence_at_589_nm": 0.022, "abbe_number": 30, "onset_of_direct_absorption_at_1_per_μm_eV": 3.34, "onset_above_band_gap_eV": 0.06, "onset_of_direct_absorption_at_10_per_μm_eV": 3.4, "direct_absorption_at_589_nm_per_μm": 0, "efficiency_of_an_ideal_solar_cell_0.5_μm_thick_by_direct_absorption_percent": 1.6}, "ground_state": {"method": "r²SCAN", "program": "dft", "energy_above_hull_meV_per_atom": 0, "magnetic_order": "ferromagnetic", "kind_of_order_is_decided_in_this_method": false}, "notes_on_the_results": {"notes": ["Every transition is moved up by 2.64 eV, which makes the least direct gap 3.28 eV, as in HSE06. That is also its band gap.", "The transition across r²SCAN's least direct gap, at the zone-boundary point k = (0, 0.5, 0), is forbidden or nearly so: its Kane energy 2|p|²/m is under 0.01 eV. No transition at that point up to 3.0 eV higher has a mean Kane energy of 1 eV.", "The polarisations' onsets lie close together: their spread, from where one reaches 1 per μm to where all do, is 0.05 eV.", "Up to 10 eV, the mean ε₂, smoothed by 0.1 eV, has 5 peaks, of which the lowest in energy and the most prominent are 1.3 at 3.5 eV, 0.18 at 4.1 eV, 0.58 at 6.4 eV and 3.0 at 8.9 eV.", "The shift exceeds the gap that it corrects, so the strength of the absorption near the edge is uncertain. Where that absorption is strong, the index is uncertain too, even at long wavelengths. In a magnet one shift for all transitions is crude, and those within an ion's own shell, which colour many such crystals, are missing. With Am, spin–orbit coupling could lower the edge by anything from almost nothing to about 1.2 eV, and no value from this spectrum is corrected for that. If p, d or f levels of Am and Sb form a band edge, spin–orbit coupling mixes them, which can brighten a weak or forbidden transition, though not one that parity forbids. r²SCAN misplaces the f levels of Am, so the transitions from or to them are unreliable.", "The remaining notes are on the crystal's structure and ground state.", "The magnetic order is undecided, since the lowest states are too close to rank with confidence."]}, "run_times": {"this_property": ["HSE06 single point with band energies, 2 runs (20 atoms, 36 k-points, bands at 6 k-points, spin-polarised): 10 to 13 min each on 16 vCPUs (Intel Xeon).", "PBEsol+U single point, 2 runs (20 atoms, 12 k-points, spin-polarised): 29 to 55 s each on 4 vCPUs (Intel Xeon).", "PBEsol+U search for the lowest filling of the orbitals (20 atoms, 12 k-points, spin-polarised, light settings): 2.2 min on 4 vCPUs (Intel Xeon).", "r²SCAN single point with independent-particle optics, 2 runs (20 atoms, 192 k-points, spin-polarised): 6.1 min (1 k-point for the optics, 70 empty bands) and 22 min (103 empty bands, k·p interpolation between the k-points) on 16 vCPUs (Intel Xeon).", "Together these used 14 vCPU-hours."]}}